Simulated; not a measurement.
{"formula": "LiTiF5", "space_group": "C2/c", "property": "point defect", "of": {"defect": "Pm on Li's site"}, "method": {"name": "HSE06 supercell at one k-point, with the atoms held where r²SCAN left them after a search in PBEsol, and corrected for its size, with the 4f electrons of Pm held in the core, as many as Pm³⁺ has", "program": "VASP 6.6.1, with our DFT code for the band gap and the permittivities, and pydefect 0.10.1 for the correction", "known_error": "This sort of defect wasn't checked systematically, but donors' levels deeper than 0.1 eV were 0.3 eV from measured ones on average, and anion vacancies' 0.5 eV; any level at which the 4f shell of Pm gains or loses an electron is missing, and so is any charge that needs one."}, "notes": ["Charges from +2 to 0 were calculated, in a supercell of 70 atoms whose images lie 10.1 Å apart. There, at one mean-value k-point, away from Γ, VASP relaxed ten defect structures with PBEsol, and then, with r²SCAN, the best at each charge that the defect held. A relaxation stops, often at its first step in the second functional, once it is predicted to gain under 4 meV more in the first or 8 meV in the second, and that gain is counted. One that runs out of steps may have up to 50 meV left. The size correction (after Kumagai and Oba) uses a static permittivity of 5 to 26 by axis.", "The remaining notes are on the crystal's structure and ground state.", "The gap of a halide in r²SCAN is typically 25 to 35% too narrow, by our tests."], "caution": "Some of these results are doubtful; see the notes after them.", "structure": {"cell": {"a": 8.129, "b": 6.733, "c": 7.559, "beta": 118.66}, "sites": [["Li", "4e", 0, 0.4414, 0.25], ["Ti", "4a", 0, 0, 0], ["F", "4e", 0, 0.9296, 0.25], ["F", "8f", 0.0299, 0.2632, 0.4564], ["F", "8f", 0.2445, 0.4653, 0.861]], "relaxed_in": "r²SCAN", "starting_structure": "a calculated one from the Alexandria database"}, "values": {"stable_charges": null, "transition_levels": null}, "ground_state": {"method": "r²SCAN", "program": "our DFT code", "energy_above_hull_meV_per_atom": 12, "magnetic_order": "none"}, "notes_on_the_results": {"notes": ["VASP then ran HSE06 on three of the defect's structures and on the perfect cell, with the atoms held. Those are the states that were stable in r²SCAN or might become so, and the hybrid hasn't tested any other charge. The valence-band top is the perfect cell's highest level, moved by r²SCAN's step from its k-point to the true top, and the gap of 6.4 eV is HSE06's by our DFT code.", "Its levels in HSE06 aren't settled, since not every run finished soundly.", "Counting from the valence-band top, the study from r²SCAN's energies, in the same gap, has (+2/+1) at 5.10 eV; (+1/0) not settled.", "These further numbers aren't settled. HSE06 has only a state at a charge of +2, and so no level."]}, "run_times": {"this_property": ["Our DFT code, r²SCAN single point (14 atoms, 63 k-points): 12 s on 4 vCPUs (Intel Xeon).", "Our DFT code, HSE06 single point with band energies (14 atoms, 32 k-points, bands at 1 k-point): 27 s on 16 vCPUs (Intel Xeon).", "Our DFT code, r²SCAN single point with band energies (14 atoms, 128 k-points, bands at 4 k-points): 10 s on 4 vCPUs (Intel Xeon).", "Our DFT code, r²SCAN DFPT Γ-point phonons, permittivity and Born charges with their ground state (14 atoms, 63 k-points, further k-points of its own for the field's response): 40 s on 16 vCPUs (Intel Xeon).", "pydefect, finite-size charge corrections, 8 runs: 2 s each on 4 vCPUs, summing to 16 s.", "Its runs, timed or not, include those on the perfect crystal, and the semilocal search for the defect's structures."]}}